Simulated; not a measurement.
{"formula": "W4O10(PO4)", "space_group": "P2_12_12_1", "property": "Bader charges", "method": {"name": "r²SCAN+U (U = 3 eV on W), with Bader's analysis of the density", "program": "our DFT code", "known_error": "In our tests on over 100 crystals, our DFT code's and VASP's mean charges of an element differed by 0.01 e in the median, and by about 0.3 e at most, in perchlorates, where our DFT code's match a calculation with all the electrons."}, "notes": ["Sites are numbered by element in the order of the structure's list, and are given only where an element's atoms differ by 0.05 e or more.", "A Bader charge is not an oxidation state: in a salt it's usually smaller, and in an alloy it also counts how the atoms share the space.", "Our own script averages the atoms' charges, and gives any maximum of the density on a bond between two like atoms of a non-metal or metalloid to those atoms.", "Electrons between the atoms, as in an electride, count as an atom's unless the density has a maximum there.", "The values leave out spin–orbit coupling.", "The remaining notes are on the crystal's structure and ground state.", "r²SCAN+U can choose the wrong magnetic order, or give one to a crystal that really has none."], "caution": "The crystal's structure or ground state is in some doubt; see the notes after the results.", "values": {"mean_charges_e": {"W": 3.23, "P": 3.93, "O": -1.2}, "charges_of_unlike_sites_e": {"W1": 3.26, "W2": 3.15, "W3": 3.3, "W4": 3.21, "O1": -1.09, "O2": -1.09, "O3": -1.48, "O4": -1.1, "O5": -1.1, "O6": -1.1, "O7": -1.1, "O8": -1.1, "O9": -1.48, "O10": -1.45, "O11": -1.1, "O12": -1.1, "O13": -1.1, "O14": -1.46}, "mean_basin_volumes_Å3": {"W": 8.8, "P": 2.8, "O": 15.1}}, "structure": {"cell": {"a": 5.315, "b": 6.577, "c": 29.828}, "sites": [["W", "4a", 0.2407, 0.07, 0.3723], ["W", "4a", 0.2431, 0.4123, 0.4745], ["W", "4a", 0.2448, 0.0924, 0.6783], ["W", "4a", 0.2465, 0.7572, 0.5752], ["P", "4a", 0.2339, 0.7152, 0.2866], ["O", "4a", 0.0191, 0.2627, 0.3385], ["O", "4a", 0.0225, 0.2751, 0.6553], ["O", "4a", 0.0218, 0.1117, 0.2084], ["O", "4a", 0.0273, 0.9392, 0.5486], ["O", "4a", 0.0285, 0.6055, 0.4445], ["O", "4a", 0.039, 0.1088, 0.8978], ["O", "4a", 0.0399, 0.7724, 0.0034], ["O", "4a", 0.0401, 0.4334, 0.1089], ["O", "4a", 0.0508, 0.4275, 0.7988], ["O", "4a", 0.2341, 0.2234, 0.7374], ["O", "4a", 0.2458, 0.9271, 0.6294], ["O", "4a", 0.2436, 0.5823, 0.5265], ["O", "4a", 0.2429, 0.2447, 0.4203], ["O", "4a", 0.256, 0.0923, 0.8154]], "relaxed_in": "r²SCAN+U (U = 3 eV on W)", "starting_structure": "a measured one from the Crystallography Open Database"}, "ground_state": {"method": "r²SCAN+U", "program": "our DFT code", "energy_above_hull_meV_per_atom": 0, "magnetic_order": "ferromagnetic", "kind_of_order_is_decided_in_this_method": false}, "notes_on_the_results": {"notes": ["The basins leave out 4% of the cell, where the density is under 0.001 electrons per bohr³.", "The remaining notes are on the crystal's structure and ground state.", "The magnetic order is undecided, since the lowest states are too close to rank with confidence.", "The ground state's Fermi level lies about 1.0 eV above a gap of about 1.2 eV, with 4 electrons between them for every 76 atoms.", "The crystal comes out as a metal with its U, which suits insulators: a U favours moments, and an order of charges or orbitals that would open a gap can be missed."]}, "run_times": {"this_property": ["Our DFT code, r²SCAN+U single point with Bader charges (76 atoms, 96 k-points, spin-polarised): 13 min on 32 vCPUs (Intel Xeon)."]}}